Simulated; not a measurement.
{"formula": "Ca4LuO(BO3)3", "space_group": "Cm", "property": "spin–orbit splittings at the band edges", "method": {"name": "r²SCAN with spin–orbit coupling", "program": "dft", "known_error": "In our tests on 11 semiconductors with no atom heavier than tellurium, r²SCAN's split-off energies were typically 5% under the measured ones (in Carrier and Wei, arXiv:cond-mat/0403409), while its gaps are usually too narrow, and its spin splittings have had only one test against measurement (Sakano et al., arXiv:1205.3005)."}, "notes": ["The bands, and so the gap, were made self-consistent with spin–orbit coupling, with no atom moved.", "r²SCAN puts lutetium's filled 4f level too high, so it may form the valence top here or mix into it, where a real crystal's doesn't.", "The remaining notes are on the crystal's structure and ground state.", "The gap in r²SCAN is typically 20 to 30% too narrow, by our tests."], "structure": {"cell": {"a": 8.043, "b": 15.949, "c": 3.487, "beta": 101.05}, "sites": [["Ca", "4b", 0, 0.1116, 0], ["Ca", "4b", 0.1177, 0.3172, 0.3208], ["Lu", "2a", 0.3632, 0, 0.6772], ["B", "2a", 0.7293, 0, 0.3715], ["B", "4b", 0.306, 0.1935, 0.752], ["O", "2a", 0.1943, 0, 0.1], ["O", "2a", 0.5545, 0, 0.2754], ["O", "4b", 0.146, 0.1745, 0.5559], ["O", "4b", 0.3158, 0.4253, 0.4194], ["O", "4b", 0.3318, 0.2677, 0.9531], ["O", "4b", 0.4395, 0.1386, 0.7441]], "relaxed_in": "r²SCAN", "starting_structure": "a calculated one from the Open Quantum Materials Database"}, "values": {"r²SCAN_gap_without_the_coupling_eV": 5.12, "r²SCAN_gap_with_the_coupling_eV": 5.12, "valence_top_at": "Γ", "conduction_bottom_at": "Γ", "valence_spin_splitting_meV": 2, "valence_spin_splitting_coefficient_α_eV_Å": "under 0.05", "conduction_spin_splitting_meV": 0, "conduction_spin_splitting_coefficient_α_eV_Å": "under 0.05"}, "ground_state": {"method": "r²SCAN", "program": "dft", "energy_above_hull_meV_per_atom": 7, "magnetic_order": "none"}, "notes_on_the_results": {"notes": ["Without the coupling, neither edge is a threefold level that lies clear of the other bands, so no split-off energy is given.", "Spins at the valence edge: the band's two branches lie 2.4 meV apart. The edge lies 0.068 Å⁻¹ from Γ, where time reversal makes them meet, and under 1 meV higher than the band there. Near Γ they have no splitting that is linear in k, or one with a coefficient under 0.05 eV Å. The fit gives about 0.027, which is too small to be resolved here.", "Spins at the conduction edge: the band's two branches lie within 1 meV of each other. Near Γ they have no splitting that is linear in k, or one with a coefficient under 0.05 eV Å."]}, "run_times": {"this_property": ["r²SCAN+SOC single point with band energies (18 atoms, 48 k-points, with a search for the band edges over many further k-points): 61 s on 16 vCPUs (AMD EPYC)."]}}